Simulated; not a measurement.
{"formula": "C11H12ClN3S2", "space_group": "P-1", "property": "band gap", "method": {"name": "HSE06, without phonons or spin–orbit coupling, but for the values that name the coupling", "program": "dft", "known_error": ""}, "notes": ["HSE06's band edges were sought on its k-mesh, at points where the ground state's bands lie at or near their edges, and where its own levels pointed to a narrower gap. So a place that symmetry doesn't fix is usually taken from those bands, and is only rough.", "Coordinates of k are in the reciprocal axes of the conventional cell."], "structure": {"cell": {"a": 8.544, "b": 8.912, "c": 9.906, "alpha": 63.76, "beta": 76.47, "gamma": 65.81}, "sites": [["C", "2i", 0.0332, 0.1643, 0.289], ["C", "2i", 0.0453, 0.1976, 0.4197], ["C", "2i", 0.0764, 0.6839, 0.4005], ["C", "2i", 0.1865, 0.1543, 0.4875], ["C", "2i", 0.2044, 0.548, 0.2151], ["C", "2i", 0.3287, 0.4009, 0.9601], ["C", "2i", 0.354, 0.8787, 0.9842], ["C", "2i", 0.4046, 0.3128, 0.8624], ["C", "2i", 0.413, 0.3479, 0.0873], ["C", "2i", 0.4276, 0.7921, 0.886], ["C", "2i", 0.4382, 0.8267, 0.1106], ["H", "2i", 0.0314, 0.281, 0.1845], ["H", "2i", 0.0839, 0.8627, 0.6998], ["H", "2i", 0.1447, 0.051, 0.2798], ["H", "2i", 0.2254, 0.687, 0.5372], ["H", "2i", 0.2068, 0.5094, 0.9377], ["H", "2i", 0.2308, 0.9871, 0.9617], ["H", "2i", 0.3173, 0.0784, 0.463], ["H", "2i", 0.3237, 0.5211, 0.3884], ["H", "2i", 0.34, 0.3541, 0.7631], ["H", "2i", 0.3623, 0.8303, 0.7878], ["H", "2i", 0.3839, 0.894, 0.1879], ["H", "2i", 0.4427, 0.3777, 0.2711], ["N", "2i", 0.1019, 0.7104, 0.5151], ["N", "2i", 0.2102, 0.5883, 0.334], ["N", "2i", 0.3554, 0.4287, 0.1918], ["S", "2i", 0.0255, 0.6399, 0.1253], ["S", "2i", 0.1374, 0.2251, 0.635], ["Cl", "2i", 0.455, 0.7202, 0.5138]], "relaxed_in": "r²SCAN+rVV10", "starting_structure": "a measured one from the Crystallography Open Database"}, "values": {"band_gap_eV": 3.34, "gap_type": "indirect", "valence_top_at": "zone-boundary point k = (0.5, 0.5, 0.5)", "conduction_bottom_at": "near k = (0.32, −0.08, 0.25)", "least_direct_gap_eV": 3.41, "least_direct_gap_at": "near k = (0.18, 0.61, 0.15)", "band_gap_with_spin_orbit_eV": 3.34}, "ground_state": {"method": "r²SCAN+rVV10", "program": "dft", "energy_above_hull_meV_per_atom": 197, "band_gap_eV": 2.67, "magnetic_order": "none"}, "notes_on_the_results": {"notes": ["Spin–orbit coupling doesn't change the gap in r²SCAN on this structure, and so is taken not to change HSE06's.", "The remaining notes are on the crystal's structure and ground state.", "Its volume ends 6% smaller than in the measured structure from which it began. The calculation leaves out thermal and zero-point expansion."]}, "run_times": {"this_property": ["HSE06 single point with band energies (58 atoms, 18 k-points, bands at 8 k-points): 79 s on 32 vCPUs (Intel Xeon).", "r²SCAN single point, 2 runs (58 atoms): 10 s (18 k-points) and 12 s (80 k-points) on 16 vCPUs.", "r²SCAN single point with band energies, 3 runs (58 atoms, 18 k-points): from 18 s (bands at 98 k-points) to 37 s (bands at 60 k-points) on 16 vCPUs, summing to 75 s.", "r²SCAN+SOC single point with band energies (58 atoms, 18 k-points, with a search for the band edges over many further k-points): 29 s on 16 vCPUs (Intel Xeon).", "Together these used 76 vCPU-minutes.", "Of these, the runs added for a study of the band edges with spin–orbit coupling (methods run: r²SCAN, r²SCAN+SOC) used 34 vCPU-minutes.", "A calculation may also rest on runs that weren't added for it."]}}